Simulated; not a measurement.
{"material": "Two layers of GaSe-type GaInTe₂ (Te–Ga–In–Te from the bottom), antiparallel", "series": ["One layer on GaSe-type GaInTe₂ (Te–Ga–In–Te from the bottom), antiparallel, on a common lattice: the upper layer changes", "GaSe-type GaInTe₂ (Te–Ga–In–Te from the bottom) on one layer, antiparallel, on a common lattice: the lower layer changes"], "method": "Plane-wave PAW DFT in VASP, with static nuclei and a dipole correction, for a free-standing stack. It's relaxed in r²SCAN+rVV10 at 480 eV and 9×9 k-points, and again in each of rev-vdW-DF2, optB86b-vdW and LDA, on that method's own lattice. The lattice is the lone layer's. HSE06-D3(BJ) gives single points on the r²SCAN+rVV10 structures, at 480 eV and 9×9 k-points. Levels are generalised Kohn–Sham ones, on the mesh and the lines of symmetry, or for HSE06 on its mesh and at the main method's edges and valleys. Spin–orbit coupling is left out unless it's named, and starts with spin were tried in r²SCAN+rVV10. Each layer's type of structure is assumed, and it may never have been made in that form. The whole upper layer is shifted along the cell's long diagonal, and at each shift only its mean place in the plane is held. Each stacking keeps its symmetry, which in the hollows is threefold. Barriers and stresses are read from a Fourier series through those energies and slopes. Real bilayers switch by moving their walls, so the barrier gives no coercive field. The FFT grids are set by hand, so that compared runs share them, and VASP warns wherever one is under its accurate size.", "definitions": "In the eclipsed stacking the facing anions lie over each other, and the hollow ones are a third and two thirds of the cell's long diagonal from it. A stacking's letters are its planes' sites from the bottom, with capitals for the anions and a space between layers. Two layers are parallel if the sites run the same way from the first plane of each to its second. The binding energy is against the layers alone on the same lattice, per area of one interface, and a spacing is between the facing planes of atoms. The potential's step is the electrostatic potential in the vacuum above less that below, and so is positive where the dipole points up. An electron's vacuum level is that much higher below than above. The polarisation is the dipole per area, which is ε₀ times the step. The moved electrons are those that cross the middle of a gap as the layers are put together.", "known_errors": ["Against measurements, r²SCAN+rVV10's mean absolute error, as a share of their mean, is 16% for the steps of BN's and four dichalcogenides' parallel stacks of 2 to 6 layers (chiefly Wang et al., arXiv:2108.07659, and Cao et al., arXiv:2407.20303; 14 values, mostly too low; 18% in changes between like cases, with 13 of 16 the right way; mark met); 2.8% for a BN bilayer's steps up to 1.7 GPa (arXiv:2609.30491; 5 values, mostly too high; 13% in changes between like cases, with 10 of 10 the right way; mark met); 6% for the splittings at K between the layers of WSe₂ (2 values; 36% in changes between like cases, with 1 of 1 the right way; mark met); 7% for bilayers' shear modes (10 values, mostly too low; 29% in changes between like cases, with 4 of 4 the right way; mark met); 6% for their breathing modes (7 values, mostly too low; 48% in changes between like cases, with 5 of 5 the right way; mark met); 51% for a shear wall's width in WS₂ (Weston et al., arXiv:1911.12664, who don't define it; 1 value, too high; mark missed); 0.3% for hexagonal layers' lattice constants, against their bulk crystals' (11 values, mostly too high; 2.2% in changes between like cases, with 53 of 53 the right way; mark met); 1.6% for the distances between layers' middles, against their bulk crystals' (13 values, mostly too high; 3.4% in changes between like cases, with 67 of 67 the right way; mark met). The marks are our own, and were set beforehand.", "Barriers and binding energies weren't checked against measurements. In an early sample of these bilayers, the bridge's energy differs from the RPA's by 6% (40 cases, and 30% at worst) in r²SCAN+rVV10, and by 77% (40 cases, mostly above, and 124% at worst) in HSE06-D3(BJ). Neither the RPA nor HSE06-D3(BJ) has its own spacings, on which that energy depends steeply.", "The LDA has no long-range dispersion. Its binding energies in an early sample of bilayers differ from r²SCAN+rVV10's by 34% (144 cases, mostly below, and 50% at worst).", "In an early sample, Quantum ESPRESSO differs from VASP by 7% (47 cases, mostly below, and at worst −9.9 against +1.9 mV) in the step, and 11% (56 cases, mostly below, and 18% at worst) in the bridge's energy. Each such percentage is the sum of the differences' sizes over the sum of the values'. A later case can differ by more than the sample's worst.", "A Janus layer's own step differs between the codes through Quantum ESPRESSO's potentials, which were made for PBE. In one MoSSe layer its step is 11% under VASP's with PseudoDojo's and 5% over with SG15's, while harder potentials move VASP's by under 2%.", "Band edges and gaps weren't checked against measurements. These methods' gaps, HSE06's included, are usually under a free layer's quasiparticle gap."], "layers_from_the_bottom": [{"layer": "GaSe-type GaInTe₂ (Te–Ga–In–Te from the bottom)", "structure": "of GaSe's type", "r²SCAN+rVV10": {"own_lattice_constant_A": 4.176, "strain_percent": 0.0, "size_of_its_own_step_V": 0.125}}], "symmetry": "The two hollow stackings aren't related by symmetry, so they can differ in energy, and their dipoles needn't be opposite.", "lattice_constant_A": {"r²SCAN+rVV10": 4.176, "rev-vdW-DF2": 4.205, "optB86b-vdW": 4.192, "LDA": 4.118}, "binding_energy_in_the_lower_hollow_meV_per_A2": {"r²SCAN+rVV10": 14.42, "LDA": 10.73}, "stackings": {"first hollow": {"sites": "AbbA BaaB", "spacing_A": {"r²SCAN+rVV10": 3.495, "rev-vdW-DF2": 3.365, "optB86b-vdW": 3.358, "LDA": 3.228}, "potential's_step_mV": {"r²SCAN+rVV10": -235.1, "rev-vdW-DF2": -168.2, "optB86b-vdW": -186.5, "LDA": -207.4, "HSE06-D3(BJ)": -233.8}, "upward_force_left_on_the_upper_layer_eV_per_A_per_cell": {"HSE06-D3(BJ)": -0.12}, "electrons_moved_up_1e12_per_cm2": {"r²SCAN+rVV10": [-0.36]}, "shear_mode_of_rigid_layers_per_cm": {"r²SCAN+rVV10": 11.2, "optB86b-vdW": 11.7, "LDA": 12.7}, "breathing_mode_of_rigid_layers_per_cm": {"r²SCAN+rVV10": 20.6, "rev-vdW-DF2": 21.4, "optB86b-vdW": 21.6, "LDA": 23.3}, "gap_eV": {"r²SCAN+rVV10": 1.147, "rev-vdW-DF2": 0.777, "rev-vdW-DF2 with spin–orbit coupling": 0.651, "optB86b-vdW": 0.809, "LDA": 0.733, "HSE06": 1.518}, "valence_and_conduction_edges_against_the_vacuum_above_eV": {"r²SCAN+rVV10": [-5.359, -4.211], "rev-vdW-DF2": [-5.277, -4.499], "rev-vdW-DF2 with spin–orbit coupling": [-5.131, -4.481], "optB86b-vdW": [-5.253, -4.444], "LDA": [-5.221, -4.488], "HSE06": [-5.544, -4.026]}, "their_places": {"r²SCAN+rVV10": ["0.12 of the way from Γ to K, with 42% and 58% on the layers from the bottom", "M, with 59% and 41% on the layers from the bottom"], "rev-vdW-DF2 with spin–orbit coupling": ["0.14 of the way from Γ to M, with 39% and 61% on the layers from the bottom", "M, with 53% and 47% on the layers from the bottom"], "HSE06": ["0.12 of the way from Γ to K, with 42% and 58% on the layers from the bottom", "M, with 60% and 40% on the layers from the bottom"]}}, "second hollow": {"sites": "AbbA CbbC", "energy_over_the_first_hollow_meV_per_cell": {"r²SCAN+rVV10": 1.18, "LDA": -6.18, "HSE06-D3(BJ)": -11.19}, "spacing_A": {"r²SCAN+rVV10": 3.432, "rev-vdW-DF2": 3.24, "optB86b-vdW": 3.24, "LDA": 3.087}, "potential's_step_mV": {"r²SCAN+rVV10": -253.7, "rev-vdW-DF2": -189.8, "optB86b-vdW": -208.6, "LDA": -235.6, "HSE06-D3(BJ)": -249.7}, "upward_force_left_on_the_upper_layer_eV_per_A_per_cell": {"HSE06-D3(BJ)": -0.126}, "electrons_moved_up_1e12_per_cm2": {"r²SCAN+rVV10": [0.23]}, "shear_mode_of_rigid_layers_per_cm": {"r²SCAN+rVV10": 12.0, "optB86b-vdW": 13.8, "LDA": 15.7}, "breathing_mode_of_rigid_layers_per_cm": {"r²SCAN+rVV10": 19.1, "rev-vdW-DF2": 19.8, "optB86b-vdW": 20.0, "LDA": 21.0}, "gap_eV": {"r²SCAN+rVV10": 1.208, "rev-vdW-DF2": 0.732, "rev-vdW-DF2 with spin–orbit coupling": 0.639, "optB86b-vdW": 0.797, "LDA": 0.777, "HSE06": 1.555}, "valence_and_conduction_edges_against_the_vacuum_above_eV": {"r²SCAN+rVV10": [-5.332, -4.124], "rev-vdW-DF2": [-5.229, -4.497], "rev-vdW-DF2 with spin–orbit coupling": [-5.094, -4.454], "optB86b-vdW": [-5.206, -4.409], "LDA": [-5.152, -4.374], "HSE06": [-5.515, -3.96]}, "their_places": {"r²SCAN+rVV10": ["0.12 of the way from Γ to K, with 42% and 58% on the layers from the bottom", "M, with 76% and 24% on the layers from the bottom"], "rev-vdW-DF2 with spin–orbit coupling": ["0.12 of the way from Γ to K, with 40% and 60% on the layers from the bottom", "Γ, with 51% and 49% on the layers from the bottom"], "HSE06": ["0.12 of the way from Γ to K, with 42% and 58% on the layers from the bottom", "Γ, with 63% and 37% on the layers from the bottom"]}}, "bridge": {"sites": "midway between the hollows", "energy_over_the_first_hollow_meV_per_cell": {"r²SCAN+rVV10": 19.97, "LDA": 22.28, "HSE06-D3(BJ)": 29.58}, "spacing_A": {"r²SCAN+rVV10": 3.62, "LDA": 3.354}, "potential's_step_mV": {"r²SCAN+rVV10": -233.6, "LDA": -204.7, "HSE06-D3(BJ)": -231.6}, "upward_force_left_on_the_upper_layer_eV_per_A_per_cell": {"HSE06-D3(BJ)": -0.117}}, "eclipsed": {"sites": "AbbA AccA", "energy_over_the_first_hollow_meV_per_cell": {"r²SCAN+rVV10": 88.37, "LDA": 88.23, "HSE06-D3(BJ)": 152.78}, "spacing_A": {"r²SCAN+rVV10": 4.276, "rev-vdW-DF2": 4.163, "optB86b-vdW": 4.156, "LDA": 4.094}, "potential's_step_mV": {"r²SCAN+rVV10": -208.3, "rev-vdW-DF2": -130.4, "optB86b-vdW": -149.5, "LDA": -167.0, "HSE06-D3(BJ)": -208.3}, "upward_force_left_on_the_upper_layer_eV_per_A_per_cell": {"HSE06-D3(BJ)": -0.091}}}, "sliding_between_the_hollows": {"change_in_the_step_from_the_first_to_the_second_mV": {"r²SCAN+rVV10": -18.6, "rev-vdW-DF2": -21.7, "optB86b-vdW": -22.0, "LDA": -28.2, "HSE06-D3(BJ)": -15.9}, "half_the_change_in_polarisation_pC_per_m": {"r²SCAN+rVV10": 0.082, "rev-vdW-DF2": 0.096, "optB86b-vdW": 0.098, "LDA": 0.125, "HSE06-D3(BJ)": 0.07}, "methods_agree_on_that_change's_sign": "yes", "methods_agree_on_the_lower_hollow": "no", "barrier_from_the_lower_hollow_meV_per_cell": {"r²SCAN+rVV10": 20.04, "LDA": 28.48}, "barrier_from_the_lower_hollow_meV_per_A2": {"r²SCAN+rVV10": 1.327, "LDA": 1.939}, "barrier_from_the_higher_hollow_meV_per_cell": {"r²SCAN+rVV10": 18.86, "LDA": 22.3}, "largest_shear_stress_out_of_the_lower_hollow_MPa": {"r²SCAN+rVV10": 261.0, "LDA": 440.0}}, "r²SCAN+rVV10_along_the_long_diagonal": {"shift_from_the_eclipsed_stacking_A": [0.0, 1.206, 2.411, 3.014, 3.617, 4.22, 4.823, 6.028], "energy_meV_per_cell": [88.37, 56.53, 0.0, 10.75, 19.97, 12.59, 1.18, 57.84], "spacing_A": [4.276, 3.931, 3.495, 3.562, 3.62, 3.531, 3.432, 3.935], "potential's_step_mV": [-208.3, -215.9, -235.1, -232.6, -233.6, -244.1, -253.7, -219.5]}, "r²SCAN+rVV10_structure_in_the_first_hollow": {"cell_A": [[3.6169, -2.0882, 0.0], [3.6169, 2.0882, 0.0], [0.0, 0.0, 28.0]], "fractional_positions": {"Te": "0.0000 0.0000 0.2488; 0.0000 0.0000 0.4376; 0.3333 0.3333 0.5624; 0.3333 0.3333 0.7512", "Ga": "0.3333 0.3333 0.2925; 0.0000 0.0000 0.6062", "In": "0.3333 0.3333 0.3857; 0.0000 0.0000 0.6994"}}, "run_times": ["r²SCAN+rVV10 relaxation in VASP, 6 runs (4 to 8 atoms): 128 to 1,038 s each on 8 vCPUs (AMD EPYC, Intel Xeon).", "r²SCAN+rVV10 relaxation in VASP, 5 runs (8 atoms): 672 to 976 s each on 16 vCPUs (AMD EPYC).", "r²SCAN+rVV10 single point and bands in VASP, 2 runs (8 atoms): 371 to 396 s each on 16 vCPUs (AMD EPYC, Intel Xeon).", "r²SCAN+rVV10 single points in VASP, 2 runs (8 atoms): 1,250 to 1,674 s each on 8 vCPUs (AMD EPYC).", "rev-vdW-DF2 relaxation in VASP, 10 runs (4 to 8 atoms): 80 to 948 s each on 8 vCPUs (AMD EPYC, Intel Xeon).", "rev-vdW-DF2 single point and bands in VASP, 2 runs (8 atoms): 192 to 205 s each on 16 vCPUs (AMD EPYC, Intel Xeon).", "rev-vdW-DF2 single point and bands with spin–orbit coupling in VASP, 2 runs (8 atoms): 520 to 525 s each on 32 vCPUs (AMD EPYC).", "rev-vdW-DF2 single points in VASP, 2 runs (8 atoms): 711 to 737 s each on 8 vCPUs (Intel Xeon).", "optB86b-vdW relaxation in VASP, 10 runs (4 to 8 atoms): 60 to 814 s each on 8 vCPUs (AMD EPYC, Intel Xeon).", "optB86b-vdW single point and bands in VASP, 2 runs (8 atoms): 155 to 190 s each on 16 vCPUs (AMD EPYC, Intel Xeon).", "optB86b-vdW single points in VASP, 2 runs (8 atoms): 408 to 1,284 s each on 8 vCPUs (AMD EPYC, Intel Xeon).", "LDA relaxation in VASP, 10 runs (4 to 8 atoms): 40 to 608 s each on 8 vCPUs (AMD EPYC, Intel Xeon).", "LDA single point and bands in VASP, 2 runs (8 atoms): 104 to 115 s each on 16 vCPUs (Intel Xeon).", "LDA single points in VASP, 2 runs (8 atoms): 332 to 434 s each on 8 vCPUs (AMD EPYC, Intel Xeon).", "HSE06-D3(BJ) single point in VASP, 4 runs (8 atoms): 3,745 to 6,632 s each on 32 vCPUs (AMD EPYC, Intel Xeon).", "r²SCAN+rVV10 single points with spin in VASP, 2 runs (8 atoms): 1,199 to 1,912 s each on 8 vCPUs (AMD EPYC).", "r²SCAN+rVV10 single points of the layers, together and alone, in VASP, 2 runs (8 atoms): 560 to 561 s each on 8 vCPUs (AMD EPYC).", "r²SCAN+rVV10 relaxation in VASP (8 atoms): 575 s on 32 vCPUs (Intel Xeon)."]}